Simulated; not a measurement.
{"formula": "SiC", "space_group": "F-43m", "property": "relaxed structure and ground state", "method": {"name": "optB88-vdW", "program": "VASP 6.6.1", "in_general": "The crystal is relaxed with density functional theory in VASP, a plane-wave PAW code, using optB88-vdW, a nonlocal van der Waals functional, with spin. DFT starts from a learned potential's guess (PET-MAD or PET-OMat) where that lies near the starting structure, and from the starting structure too where the guess goes far. A few collinear magnetic orders are tried wherever a moment survives, and the relaxation keeps the starting symmetry unless such an order lowers it. All this is at 0 K, for perfectly ordered crystals, without zero-point energy, spin–orbit coupling or a Hubbard U. VASP gives the energies, forces and stresses, and our own optimiser moves the atoms and the cell, with the stress corrected for the finite cutoff."}, "structure": {"cell": {"a": 4.381}, "sites": [["Si", "4a", 0, 0, 0], ["C", "4c", 0.25, 0.25, 0.25]], "relaxed_in": "optB88-vdW", "starting_structure": "a measured one from the Crystallography Open Database", "before_relaxation": {"space_group": "F-43m", "cell": {"a": 4.358}, "sites": [["Si", "4a", 0, 0, 0], ["C", "4c", 0.25, 0.25, 0.25]]}}, "values": {"volume_Å3_per_atom": 10.51, "density_g_per_cm3": 3.17, "formation_energy_eV_per_atom": -0.246, "band_gap_eV": 1.55, "least_direct_gap_eV": 4.68, "magnetic_order": "none"}, "measured": ["Measured at an unlisted temperature: a = 4.358 Å (Burdick and Owen, Journal of the American Chemical Society, 1918; COD 1011031). Cells that old were often given in kX units, and so may be 0.2% too short. The relaxed volume is 1.6% larger."], "notes_on_the_results": {"notes": ["Relaxed SiC: space group F-43m, 2 atoms in the primitive cell, 10.51 Å³ per atom, 3.17 g/cm³", "Neighbours: Si has 4 C at 1.90 Å [SiC₄ tetrahedron]. C has 4 Si at 1.90 Å. The shortest Si–Si distance is 3.10 Å.", "Formation energy: −0.246 eV per atom, from Si (space group Fd-3m) and graphite (space group P6_3/mmc).", "Magnetism: no moments survive from a start with parallel spins.", "Band gap (optB88-vdW): 1.55 eV, indirect, from Γ to X. The least direct gap is 4.68 eV, at X."]}, "run_times": {"this_calculation": ["VASP, optB88-vdW single point, 2 runs (2 atoms): 7 s (6×6×6 k-mesh, spin-polarised, light settings) and 10 s (10×10×10 k-mesh) on 16 vCPUs (AMD EPYC).", "The learned potential PET-OMat, finite-difference Hessian to precondition DFT's relaxation (2 atoms): 10 s on 4 vCPUs (AMD EPYC).", "VASP, optB88-vdW relaxation (2 atoms, 6×6×6 k-mesh, 3 steps): 10 s on 16 vCPUs (AMD EPYC).", "VASP, optB88-vdW single point with band energies (2 atoms, 432 k-points, bands at 157 k-points): 24 s on 16 vCPUs (AMD EPYC).", "Together these used 14 vCPU-minutes."]}}